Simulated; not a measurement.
{"material": "Yb₃Ge₅ on AlGaN₂(0001)", "family": "contacts to nitride semiconductors", "design": {"semiconductor": "AlGaN2", "face": "(0001)", "contact": "Yb3Ge5"}, "name": "Yb₃Ge₅ on AlGaN₂(0001)", "semiconductor": "AlGaN2", "semiconductor_face": "(0001)", "contact": "Yb3Ge5", "contact_structure": "AlB₂ type with ordered vacancies", "contact_space_group": "P-62m", "spin": "none, so any magnetic order is left out", "terminating_element": null, "segregated_element": null, "method": "Periodic cells of alternating semiconductor and contact, each with two interfaces and its own orientation of the contact, which takes the strain. The learned potential PET-MAD chose each cell's endings and arrangement. Our DFT code then relaxed all but the semiconductor's middle in r²SCAN (PAW, 480 eV). A barrier joins r²SCAN's Fermi level to the bulk's HSE06 band edges through the electrostatic potential in that middle, with spin–orbit coupling in the valence edge. It is the named face's, and the interface energy is the mean of that face's and the opposite one's. The interface energy is against the bulk semiconductor and the strained contact, whose strain energy is r²SCAN's, at the chemical potentials given, which are in the middle of any range that is left free, and against the pure element for any added atoms. What any stress in that crystal adds to their difference is taken out. The comparison with measurements doesn't test that strain energy. The interface energy with no reservoir has each cell at the potentials that favour it least, of those that the two crystals allow with the difference between the two mixed elements held as given. A relaxation has settled once its forces are under 0.12 eV/Å and the next step promises under 0.03 eV, or once they are under 0.35 eV/Å and two steps have gained under 0.03 eV.", "check_against_measurements": {"summary": "This method failed its comparison with measurements on such contacts. Against published electron barriers of 13 contacts on GaN and AlN, it was 1.16 eV off (root mean square), though studies of n-type and p-type layers differ by more than that among themselves. Within one study, the difference between two contacts was 1.00 eV off, which is worse than the 0.42 eV of predicting none. AlGaN₂, BN, most compounds and interface energies are unchecked. That comparison came before the search was made to favour stoichiometric faces, and a rerun of most of its cases was still worse than predicting none. The calculated gaps of GaN and AlN are 3.15 and 5.61 eV, against a measured 3.43 (Liu et al., MRS Proceedings) and 6.02 (Physical Review B 82, 075208, 2010). So these values are this method's, and aren't known to be a real contact's.", "properties": {}}, "notes": ["across this face the ordered alloy is a stack of pure planes, and each face is tried with only three of its four endings, so which parent compound's layer the contact meets, and a surplus of up to a plane, needn't be a preference", "on this polar face the barrier is rough, as the potential's slope in the semiconductor's middle is followed in a straight line to the face", "every interface is clean and at 0 K; the search lets the outer 3 to 4 Å of each crystal mix, which for a reactive metal can take up most or all of the contact, as that may be only 11 Å thick", "the search is short and can miss the lowest arrangement, and the barriers have no image lowering or band bending", "the k-mesh is shifted to leave out the zone's centre, so states at a band's very edge aren't sampled; a negative barrier means that the Fermi level lies in the band, and its size is rough", "VASP supplied the band edges' small steps from the k-mesh to the true extrema, and the spin–orbit shift", "the two mixed elements' chemical potentials differ as the energies of formation of AlN and GaN do, or as nearly as the contact allows", "in choosing the cells, any more or less N than a stoichiometric face has was priced at whichever end of the semiconductor's range of chemical potentials favours it least", "AlGaN₂ is an ordered crystal, which stands for the alloy with equal parts", "the search could add or remove outer atoms, so the element that meets the contact needn't be the one that usually ends this face"], "electron_barrier_eV": 1.33, "hole_barrier_eV": 2.85, "hse06_band_gap_eV": 4.18, "interface_energy_J_per_m2": 1.27, "interface_energy_with_no_reservoir_J_per_m2": 1.63, "values_are": "means over the cells", "cells_without_a_result": 0, "barrier_standard_error_eV": 0.19, "barrier_standard_error_is": "from the 0.27 eV by which such a contact's cells usually scatter", "chemical_potentials_against_the_elements_eV": {"Al": -2.6, "Ga": -0.65, "N": -0.65, "Yb": -0.88, "Ge": -0.53}, "cells": [{"contact_face": "(10-10)", "contact_strains_percent": [4.9, -0.5], "area_angstrom2": 60.0, "formula": "Al28Ga35Ge19N63Yb15", "electron_barrier_eV": 1.15, "hole_barrier_eV": 3.03, "interface_energy_J_per_m2": 1.16, "rough_electron_barrier_at_the_opposite_face_eV": 1.69, "k_mesh": [4, 4, 1], "largest_force_eV_per_angstrom": 0.096, "relaxation_settled": true, "thickest_mixed_layer_angstrom": 0.0, "contact_atoms": 34, "contact_atoms_over_3.6_angstrom_from_the_semiconductors": 27, "structure_from_the_learned_potential": {"lattice_angstrom": [[-1.573, 8.172, 0.0], [-6.291, -5.448, 0.0], [-2.336, -0.466, 38.292]], "species": ["Yb", "Ge", "Ge", "Ge", "Ge", "Yb", "Yb", "Yb", "Yb", "N", "N", "N", "N", "N", "N", "N", "Ga", "Ga", "Ga", "Ga", "Ga", "Ga", "Ga", "N", "N", "N", "N", "N", "N", "N", "Al", "Al", "Al", "Al", "Al", "Al", "Al", "N", "N", "N", "N", "N", "N", "N", "Ga", "Ga", "Ga", "Ga", "Ga", "Ga", "Ga", "N", "N", "N", "N", "N", "N", "N", "Al", "Al", "Al", "Al", "Al", "Al", "Al", "N", "N", "N", "N", "N", "N", "N", "Ga", "Ga", "Ga", "Ga", "Ga", "Ga", "Ga", "N", "N", "N", "N", "N", "N", "N", "Al", "Al", "Al", "Al", "Al", "Al", "Al", "N", "N", "N", "N", "N", "N", "N", "Ga", "Ga", "Ga", "Ga", "Ga", "Ga", "Ga", "Al", "Al", "N", "N", "N", "N", "N", "N", "N", "Al", "Al", "Al", "Al", "Al", "N", "Ga", "N", "Ga", "N", "N", "Ga", "N", "Ga", "Ga", "Ga", "N", "Ga", "N", "Ge", "Yb", "Yb", "Ge", "Ge", "Ge", "Yb", "Yb", "Ge", "Yb", "Yb", "Ge", "Ge", "Ge", "Ge", "Ge", "Ge", "Yb", "Yb", "Ge", "Ge", "Ge", "Ge", "Yb", "Yb"], "cartesian_positions_angstrom": [[-5.134, -1.431, -15.023], [-0.675, 1.55, -14.544], [-1.297, 5.893, -14.468], [-3.15, 1.18, -14.538], [-4.013, 5.179, -14.559], [-2.444, 3.625, -12.487], [-1.621, -0.809, -12.52], [-6.365, 3.939, -12.355], [-4.963, 0.696, -12.196], [-4.727, 2.718, -10.771], [-0.029, 0.016, -10.641], [-3.101, 5.468, -10.647], [-3.156, -0.034, -10.608], [-4.722, -2.759, -10.521], [-1.594, 2.752, -10.464], [-6.266, 0.001, -10.419], [-4.663, 4.557, -9.916], [-3.143, 1.794, -9.887], [-6.34, -3.614, -9.852], [-6.347, 1.844, -9.847], [-4.705, -0.987, -9.818], [-1.547, 4.58, -9.813], [-1.57, -0.917, -9.781], [-4.698, 4.531, -7.932], [-3.164, 1.806, -7.916], [-6.294, 1.84, -7.898], [-6.299, -3.64, -7.884], [-1.571, -0.908, -7.863], [-4.704, -0.923, -7.867], [-1.578, 4.552, -7.86], [-1.582, 2.724, -7.334], [-6.283, 0.004, -7.33], [-4.712, -2.742, -7.331], [-4.715, 2.728, -7.329], [-3.155, 0.003, -7.306], [-3.147, 5.438, -7.301], [0.004, 0.011, -7.298], [-4.716, -2.732, -5.434], [-6.288, 0.004, -5.433], [-3.145, 0.004, -5.42], [-4.718, 2.726, -5.436], [-0.001, -0.002, -5.416], [-1.578, 2.723, -5.435], [-3.153, 5.449, -5.417], [-6.294, -3.629, -4.762], [-1.571, 4.541, -4.765], [-4.719, -0.912, -4.765], [-6.288, 1.816, -4.759], [-1.575, -0.907, -4.754], [-3.146, 1.82, -4.758], [-4.722, 4.538, -4.755], [-6.291, -3.632, -2.798], [-1.573, 4.54, -2.798], [-4.718, -0.908, -2.798], [-6.291, 1.816, -2.798], [-1.573, -0.908, -2.798], [-3.145, 1.816, -2.798], [-4.718, 4.54, -2.798], [-4.718, -2.724, -2.226], [-6.291, 0.0, -2.226], [-3.145, 0.0, -2.226], [-4.718, 2.724, -2.226], [0.0, 0.0, -2.226], [-1.573, 2.724, -2.226], [-3.145, 5.448, -2.226], [-4.718, -2.724, -0.334], [-6.291, 0.0, -0.334], [-3.145, 0.0, -0.334], [-4.718, 2.724, -0.334], [0.0, 0.0, -0.334], [-1.573, 2.724, -0.334], [-3.145, 5.448, -0.334], [-6.291, -3.632, 0.334], [-1.573, 4.54, 0.334], [-4.718, -0.908, 0.334], [-6.291, 1.816, 0.334], [-1.573, -0.908, 0.334], [-3.145, 1.816, 0.334], [-4.718, 4.54, 0.334], [-6.291, -3.632, 2.3], [-1.573, 4.54, 2.3], [-4.718, -0.908, 2.3], [-6.291, 1.816, 2.3], [-1.573, -0.908, 2.3], [-3.145, 1.816, 2.3], [-4.718, 4.54, 2.3], [-4.718, -2.724, 2.872], [-6.291, 0.0, 2.872], [-3.145, 0.0, 2.872], [-4.718, 2.724, 2.872], [0.0, 0.0, 2.872], [-1.573, 2.724, 2.872], [-3.145, 5.448, 2.872], [-4.729, -2.723, 4.784], [-6.29, 0.005, 4.771], [-3.15, 0.003, 4.771], [-4.719, 2.721, 4.77], [0.003, 0.008, 4.782], [-1.569, 2.718, 4.783], [-3.145, 5.45, 4.773], [-6.293, -3.633, 5.442], [-1.566, 4.539, 5.409], [-4.719, -0.901, 5.423], [-6.29, 1.817, 5.424], [-1.575, -0.9, 5.407], [-3.149, 1.816, 5.424], [-4.722, 4.537, 5.405], [-4.683, -2.7, 7.942], [-4.722, 2.731, 7.952], [-4.721, 4.539, 7.374], [-1.564, 4.533, 7.382], [-1.57, -0.9, 7.377], [-4.714, -0.9, 7.4], [-6.289, 1.812, 7.403], [-6.296, -3.636, 7.501], [-3.151, 1.818, 7.403], [-3.142, 5.451, 7.88], [-6.292, -0.002, 7.956], [-3.137, 0.002, 7.955], [0.002, -0.048, 7.961], [-1.614, 2.743, 7.959], [-3.138, 5.46, 9.746], [-4.752, -0.843, 10.614], [-6.327, 0.005, 9.858], [-6.231, 1.792, 10.638], [-1.613, 2.734, 9.938], [0.003, -0.05, 9.943], [-3.2, 1.766, 10.616], [-3.125, -0.012, 9.857], [-6.288, -3.639, 10.136], [-1.597, -0.96, 10.561], [-1.606, 4.579, 10.543], [-4.711, 2.751, 9.849], [-4.66, 4.57, 10.514], [-4.692, -2.7, 9.894], [-3.036, 5.403, 12.595], [-3.847, -1.051, 13.413], [-4.714, 2.809, 13.309], [-4.816, -3.47, 15.097], [-5.541, 0.647, 15.264], [-2.995, 1.166, 15.233], [-1.977, 7.64, 15.253], [-1.172, 3.646, 15.23], [-3.865, 5.155, 15.196], [-3.918, -1.17, 17.355], [-4.711, 2.922, 17.358], [-6.684, 0.418, 17.448], [-5.904, -3.657, 17.371], [-2.846, 5.381, 17.524], [-2.062, 1.33, 17.561], [-5.239, 0.709, 19.507], [-4.511, -3.406, 19.467], [-1.141, 3.607, 19.487], [-1.967, 7.68, 19.431], [-2.816, 5.486, 21.437], [-2.088, 1.243, 21.365], [-6.67, 0.58, 21.568], [-5.886, -3.861, 21.542], [-4.646, 2.983, 21.641], [-3.934, -1.202, 21.632]]}, "structure_relaxed_in_r2scan": {"lattice_angstrom": [[-1.573, 8.172, 0.0], [-6.291, -5.448, 0.0], [-1.863, -0.274, 37.533]], "species": ["Yb", "Ge", "Ge", "Ge", "Ge", "Yb", "Yb", "Yb", "Yb", "N", "N", "N", "N", "N", "N", "N", "Ga", "Ga", "Ga", "Ga", "Ga", "Ga", "Ga", "N", "N", "N", "N", "N", "N", "N", "Al", "Al", "Al", "Al", "Al", "Al", "Al", "N", "N", "N", "N", "N", "N", "N", "Ga", "Ga", "Ga", "Ga", "Ga", "Ga", "Ga", "N", "N", "N", "N", "N", "N", "N", "Al", "Al", "Al", "Al", "Al", "Al", "Al", "N", "N", "N", "N", "N", "N", "N", "Ga", "Ga", "Ga", "Ga", "Ga", "Ga", "Ga", "N", "N", "N", "N", "N", "N", "N", "Al", "Al", "Al", "Al", "Al", "Al", "Al", "N", "N", "N", "N", "N", "N", "N", "Ga", "Ga", "Ga", "Ga", "Ga", "Ga", "Ga", "Al", "Al", "N", "N", "N", "N", "N", "N", "N", "Al", "Al", "Al", "Al", "Al", "N", "Ga", "N", "Ga", "N", "N", "Ga", "N", "Ga", "Ga", "Ga", "N", "Ga", "N", "Ge", "Yb", "Yb", "Ge", "Ge", "Ge", "Yb", "Yb", "Ge", "Yb", "Yb", "Ge", "Ge", "Ge", "Ge", "Ge", "Ge", "Yb", "Yb", "Ge", "Ge", "Ge", "Ge", "Yb", "Yb"], "cartesian_positions_angstrom": [[-5.153, -1.292, -14.91], [-0.637, 1.749, -14.298], [-1.278, 5.947, -14.29], [-3.11, 1.28, -14.266], [-4.051, 5.295, -14.252], [-2.368, 3.725, -12.425], [-1.561, -0.671, -12.474], [-6.304, 3.955, -12.289], [-4.892, 0.78, -12.073], [-4.747, 2.714, -10.717], [-0.038, 0.026, -10.62], [-3.087, 5.473, -10.6], [-3.15, -0.025, -10.605], [-4.718, -2.787, -10.52], [-1.604, 2.784, -10.467], [-6.244, 0.006, -10.439], [-4.65, 4.558, -9.906], [-3.135, 1.81, -9.887], [-6.354, -3.609, -9.868], [-6.363, 1.845, -9.843], [-4.697, -1.002, -9.84], [-1.532, 4.6, -9.799], [-1.574, -0.923, -9.782], [-4.698, 4.531, -7.918], [-3.163, 1.808, -7.91], [-6.296, 1.838, -7.889], [-6.301, -3.636, -7.885], [-1.573, -0.905, -7.861], [-4.704, -0.925, -7.875], [-1.571, 4.555, -7.845], [-1.581, 2.725, -7.331], [-6.277, 0.004, -7.326], [-4.714, -2.742, -7.334], [-4.716, 2.728, -7.326], [-3.156, 0.003, -7.311], [-3.146, 5.441, -7.3], [0.001, 0.015, -7.3], [-4.716, -2.731, -5.43], [-6.285, 0.003, -5.424], [-3.145, 0.003, -5.418], [-4.717, 2.725, -5.427], [0.0, -0.001, -5.412], [-1.577, 2.722, -5.427], [-3.151, 5.449, -5.411], [-6.292, -3.629, -4.765], [-1.57, 4.54, -4.768], [-4.717, -0.913, -4.767], [-6.287, 1.816, -4.761], [-1.574, -0.907, -4.758], [-3.146, 1.819, -4.761], [-4.721, 4.538, -4.759], [-6.291, -3.632, -2.798], [-1.573, 4.54, -2.798], [-4.718, -0.908, -2.798], [-6.291, 1.816, -2.798], [-1.573, -0.908, -2.798], [-3.145, 1.816, -2.798], [-4.718, 4.54, -2.798], [-4.718, -2.724, -2.226], [-6.291, 0.0, -2.226], [-3.145, 0.0, -2.226], [-4.718, 2.724, -2.226], [0.0, 0.0, -2.226], [-1.573, 2.724, -2.226], [-3.145, 5.448, -2.226], [-4.718, -2.724, -0.334], [-6.291, 0.0, -0.334], [-3.145, 0.0, -0.334], [-4.718, 2.724, -0.334], [0.0, 0.0, -0.334], [-1.573, 2.724, -0.334], [-3.145, 5.448, -0.334], [-6.291, -3.632, 0.334], [-1.573, 4.54, 0.334], [-4.718, -0.908, 0.334], [-6.291, 1.816, 0.334], [-1.573, -0.908, 0.334], [-3.145, 1.816, 0.334], [-4.718, 4.54, 0.334], [-6.291, -3.632, 2.3], [-1.573, 4.54, 2.3], [-4.718, -0.908, 2.3], [-6.291, 1.816, 2.3], [-1.573, -0.908, 2.3], [-3.145, 1.816, 2.3], [-4.718, 4.54, 2.3], [-4.718, -2.724, 2.872], [-6.291, 0.0, 2.872], [-3.145, 0.0, 2.872], [-4.718, 2.724, 2.872], [0.0, 0.0, 2.872], [-1.573, 2.724, 2.872], [-3.145, 5.448, 2.872], [-4.728, -2.723, 4.769], [-6.288, 0.005, 4.77], [-3.149, 0.006, 4.761], [-4.722, 2.714, 4.766], [0.01, 0.006, 4.778], [-1.573, 2.713, 4.766], [-3.149, 5.448, 4.763], [-6.295, -3.627, 5.449], [-1.57, 4.531, 5.408], [-4.714, -0.906, 5.429], [-6.287, 1.814, 5.445], [-1.578, -0.899, 5.408], [-3.148, 1.815, 5.44], [-4.727, 4.532, 5.41], [-4.681, -2.705, 7.973], [-4.688, 2.748, 7.995], [-4.726, 4.535, 7.356], [-1.57, 4.523, 7.354], [-1.585, -0.896, 7.355], [-4.706, -0.907, 7.383], [-6.288, 1.811, 7.446], [-6.298, -3.622, 7.448], [-3.154, 1.819, 7.401], [-3.146, 5.451, 7.872], [-6.291, -0.05, 7.954], [-3.15, 0.007, 8.013], [-0.033, -0.014, 7.938], [-1.616, 2.738, 7.998], [-3.144, 5.449, 9.694], [-4.745, -0.893, 10.814], [-6.314, -0.044, 9.851], [-6.264, 1.783, 10.197], [-1.606, 2.744, 9.928], [-0.022, -0.016, 9.903], [-3.15, 1.717, 10.881], [-3.143, 0.002, 9.874], [-6.286, -3.596, 10.205], [-1.628, -0.97, 10.536], [-1.631, 4.58, 10.559], [-4.693, 2.752, 9.922], [-4.645, 4.604, 10.586], [-4.68, -2.722, 9.875], [-2.902, 5.572, 12.518], [-3.41, -0.657, 13.38], [-4.104, 3.095, 13.434], [-4.297, -3.137, 14.937], [-5.123, 0.963, 15.094], [-2.405, 1.493, 15.166], [-1.45, 7.997, 15.488], [-0.653, 3.961, 15.449], [-3.305, 5.54, 15.106], [-3.4, -0.822, 17.061], [-4.163, 3.254, 17.093], [-6.1, 0.784, 17.355], [-5.27, -3.318, 17.244], [-2.423, 5.724, 17.633], [-1.555, 1.632, 17.532], [-4.221, 1.118, 19.217], [-3.584, -2.988, 19.166], [-0.48, 3.94, 19.182], [-1.327, 8.063, 19.226], [-2.386, 5.731, 20.789], [-1.754, 1.609, 20.77], [-6.02, 0.802, 21.029], [-5.293, -3.34, 21.037], [-4.232, 3.288, 21.316], [-3.354, -0.854, 21.296]]}}, {"contact_face": "(10-10)", "contact_strains_percent": [4.9, -0.5], "area_angstrom2": 60.0, "formula": "Al28Ga35Ge26N63Yb18", "electron_barrier_eV": 1.51, "hole_barrier_eV": 2.67, "interface_energy_J_per_m2": 1.38, "rough_electron_barrier_at_the_opposite_face_eV": 1.99, "k_mesh": [4, 4, 1], "largest_force_eV_per_angstrom": 0.096, "relaxation_settled": true, "thickest_mixed_layer_angstrom": 0.0, "contact_atoms": 44, "contact_atoms_over_3.6_angstrom_from_the_semiconductors": 35, "structure_from_the_learned_potential": {"lattice_angstrom": [[-1.573, 8.172, 0.0], [-6.291, -5.448, 0.0], [2.371, 2.89, 42.051]], "species": ["Ge", "Ge", "Ge", "Ge", "Ge", "Yb", "Yb", "Yb", "Yb", "N", "N", "N", "N", "N", "N", "N", "Ga", "Ga", "Ga", "Ga", "Ga", "Ga", "Ga", "N", "N", "N", "N", "N", "N", "N", "Al", "Al", "Al", "Al", "Al", "Al", "Al", "N", "N", "N", "N", "N", "N", "N", "Ga", "Ga", "Ga", "Ga", "Ga", "Ga", "Ga", "N", "N", "N", "N", "N", "N", "N", "Al", "Al", "Al", "Al", "Al", "Al", "Al", "N", "N", "N", "N", "N", "N", "N", "Ga", "Ga", "Ga", "Ga", "Ga", "Ga", "Ga", "N", "N", "N", "N", "N", "N", "N", "Al", "Al", "Al", "Al", "Al", "Al", "Al", "N", "N", "N", "N", "N", "N", "N", "Ga", "Ga", "Ga", "Ga", "Ga", "Ga", "Ga", "Al", "Al", "Al", "N", "N", "N", "N", "N", "N", "N", "Al", "Al", "Al", "Al", "Ga", "N", "N", "Ga", "N", "Ga", "N", "Ga", "Ga", "N", "Ga", "N", "N", "Ga", "Ge", "Yb", "Yb", "Ge", "Ge", "Yb", "Ge", "Yb", "Ge", "Yb", "Yb", "Ge", "Ge", "Ge", "Ge", "Yb", "Yb", "Ge", "Ge", "Ge", "Ge", "Ge", "Ge", "Yb", "Yb", "Yb", "Yb", "Ge", "Ge", "Ge", "Ge", "Yb", "Yb", "Ge", "Ge"], "cartesian_positions_angstrom": [[-1.673, 2.583, -15.258], [-2.852, 0.465, -14.526], [-5.498, 4.001, -14.089], [-6.573, -1.262, -13.892], [-1.847, 6.353, -13.95], [-0.305, 1.248, -12.503], [-5.446, 1.205, -12.442], [-2.973, 3.656, -12.354], [-3.328, -1.721, -12.327], [-3.201, 5.416, -10.642], [-1.553, 2.695, -10.622], [-4.677, 2.687, -10.59], [-3.172, -0.041, -10.593], [-4.742, -2.721, -10.555], [-6.269, -5.406, -10.46], [-6.278, 0.062, -10.47], [-1.545, 4.57, -9.915], [-1.544, -0.924, -9.914], [-3.116, 1.754, -9.882], [-4.761, 4.499, -9.871], [-4.761, -0.905, -9.82], [-6.28, -3.582, -9.763], [-6.303, 1.864, -9.774], [-1.579, 4.539, -7.923], [-1.572, -0.918, -7.918], [-3.136, 1.806, -7.906], [-4.723, 4.529, -7.901], [-4.718, -0.913, -7.866], [-6.294, -3.616, -7.838], [-6.286, 1.829, -7.84], [-3.148, 5.445, -7.346], [-3.138, -0.008, -7.331], [-6.297, -0.003, -7.324], [-1.586, 2.736, -7.318], [-0.013, -0.001, -7.315], [-4.703, 2.72, -7.314], [-4.707, -2.723, -7.3], [-4.714, -2.726, -5.412], [-6.296, -0.002, -5.426], [-3.144, -0.0, -5.431], [-4.712, 2.724, -5.42], [-0.008, 0.0, -5.42], [-1.579, 2.73, -5.423], [-3.147, 5.448, -5.441], [-6.294, -3.63, -4.763], [-1.577, 4.544, -4.762], [-4.719, -0.905, -4.764], [-6.292, 1.817, -4.766], [-1.576, -0.912, -4.763], [-3.144, 1.813, -4.76], [-4.713, 4.539, -4.76], [-6.291, -3.632, -2.798], [-1.573, 4.54, -2.798], [-4.718, -0.908, -2.798], [-6.291, 1.816, -2.798], [-1.573, -0.908, -2.798], [-3.145, 1.816, -2.798], [-4.718, 4.54, -2.798], [-4.718, -2.724, -2.226], [-6.291, 0.0, -2.226], [-3.145, 0.0, -2.226], [-4.718, 2.724, -2.226], [0.0, 0.0, -2.226], [-1.573, 2.724, -2.226], [-3.145, 5.448, -2.226], [-4.718, -2.724, -0.334], [-6.291, 0.0, -0.334], [-3.145, 0.0, -0.334], [-4.718, 2.724, -0.334], [0.0, 0.0, -0.334], [-1.573, 2.724, -0.334], [-3.145, 5.448, -0.334], [-6.291, -3.632, 0.334], [-1.573, 4.54, 0.334], [-4.718, -0.908, 0.334], [-6.291, 1.816, 0.334], [-1.573, -0.908, 0.334], [-3.145, 1.816, 0.334], [-4.718, 4.54, 0.334], [-6.291, -3.632, 2.3], [-1.573, 4.54, 2.3], [-4.718, -0.908, 2.3], [-6.291, 1.816, 2.3], [-1.573, -0.908, 2.3], [-3.145, 1.816, 2.3], [-4.718, 4.54, 2.3], [-4.718, -2.724, 2.872], [-6.291, 0.0, 2.872], [-3.145, 0.0, 2.872], [-4.718, 2.724, 2.872], [0.0, 0.0, 2.872], [-1.573, 2.724, 2.872], [-3.145, 5.448, 2.872], [-4.723, -2.726, 4.78], [-6.299, -0.004, 4.78], [-3.143, -0.002, 4.763], [-4.719, 2.73, 4.78], [-0.002, 0.009, 4.763], [-1.569, 2.721, 4.777], [-3.146, 5.446, 4.79], [-6.293, -3.636, 5.439], [-1.575, 4.527, 5.428], [-4.711, -0.904, 5.41], [-6.303, 1.822, 5.408], [-1.566, -0.896, 5.418], [-3.143, 1.811, 5.411], [-4.726, 4.546, 5.425], [-3.138, 5.495, 7.91], [-4.764, -2.681, 7.958], [-7.853, 2.717, 8.021], [-4.705, -0.897, 7.374], [-3.144, 1.802, 7.376], [-6.302, 1.821, 7.37], [-4.733, 4.56, 7.447], [-1.576, 4.511, 7.45], [-1.55, -0.891, 7.381], [-6.297, -3.64, 7.428], [-4.718, 2.691, 7.898], [-6.265, 0.016, 7.9], [-3.123, -0.006, 7.971], [-1.591, 2.662, 7.983], [-4.74, 4.536, 10.073], [-4.719, 2.708, 9.785], [-6.287, 0.0, 9.79], [-1.58, -0.871, 10.789], [-3.092, 0.002, 9.836], [-1.56, 4.516, 10.115], [-1.602, 2.661, 9.958], [-6.261, -3.645, 10.717], [-6.254, 1.79, 10.596], [-1.551, 8.158, 9.93], [-3.23, 1.76, 10.654], [-3.139, 5.481, 9.859], [-4.747, -2.647, 9.909], [-4.696, -0.783, 10.596], [-4.831, 0.979, 12.617], [-5.004, 6.219, 13.343], [-1.473, 8.319, 13.373], [-5.678, -2.724, 15.305], [-2.382, -0.002, 15.373], [-5.569, 0.46, 15.508], [-2.407, 6.185, 15.348], [-2.492, 3.086, 15.267], [-5.509, 3.638, 15.314], [-4.818, 5.905, 17.503], [-1.629, 8.593, 17.502], [-3.207, 0.92, 17.557], [-6.418, -1.838, 17.532], [-4.85, 2.813, 17.667], [-1.744, 5.489, 17.694], [-5.588, 0.45, 19.622], [-2.454, 3.172, 19.632], [-2.31, -0.165, 19.636], [-5.468, -2.888, 19.607], [-4.871, 2.817, 21.569], [-1.761, 5.53, 21.564], [-3.233, 0.92, 21.713], [-6.392, -1.804, 21.661], [-1.672, 8.613, 21.747], [-4.821, 5.912, 21.779], [-5.612, 0.455, 23.772], [-2.416, 3.197, 23.816], [-5.586, 3.542, 23.869], [-2.423, 6.298, 23.911], [-5.674, -2.72, 23.861], [-2.475, 0.065, 23.947], [-1.638, 8.624, 25.954], [-5.098, 6.08, 25.878], [-4.289, 3.153, 26.182], [-1.929, 5.263, 26.537]]}, "structure_relaxed_in_r2scan": {"lattice_angstrom": [[-1.573, 8.172, 0.0], [-6.291, -5.448, 0.0], [2.357, 2.972, 41.269]], "species": ["Ge", "Ge", "Ge", "Ge", "Ge", "Yb", "Yb", "Yb", "Yb", "N", "N", "N", "N", "N", "N", "N", "Ga", "Ga", "Ga", "Ga", "Ga", "Ga", "Ga", "N", "N", "N", "N", "N", "N", "N", "Al", "Al", "Al", "Al", "Al", "Al", "Al", "N", "N", "N", "N", "N", "N", "N", "Ga", "Ga", "Ga", "Ga", "Ga", "Ga", "Ga", "N", "N", "N", "N", "N", "N", "N", "Al", "Al", "Al", "Al", "Al", "Al", "Al", "N", "N", "N", "N", "N", "N", "N", "Ga", "Ga", "Ga", "Ga", "Ga", "Ga", "Ga", "N", "N", "N", "N", "N", "N", "N", "Al", "Al", "Al", "Al", "Al", "Al", "Al", "N", "N", "N", "N", "N", "N", "N", "Ga", "Ga", "Ga", "Ga", "Ga", "Ga", "Ga", "Al", "Al", "Al", "N", "N", "N", "N", "N", "N", "N", "Al", "Al", "Al", "Al", "Ga", "N", "N", "Ga", "N", "Ga", "N", "Ga", "Ga", "N", "Ga", "N", "N", "Ga", "Ge", "Yb", "Yb", "Ge", "Ge", "Yb", "Ge", "Yb", "Ge", "Yb", "Yb", "Ge", "Ge", "Ge", "Ge", "Yb", "Yb", "Ge", "Ge", "Ge", "Ge", "Ge", "Ge", "Yb", "Yb", "Yb", "Yb", "Ge", "Ge", "Ge", "Ge", "Yb", "Yb", "Ge", "Ge"], "cartesian_positions_angstrom": [[-1.51, 2.467, -15.069], [-2.815, 0.379, -14.328], [-5.429, 4.011, -13.902], [-6.582, -1.283, -13.645], [-1.91, 6.373, -13.743], [-0.22, 1.297, -12.432], [-5.45, 1.195, -12.392], [-2.971, 3.668, -12.261], [-3.305, -1.735, -12.195], [-3.207, 5.406, -10.639], [-1.56, 2.709, -10.62], [-4.675, 2.672, -10.609], [-3.173, -0.068, -10.576], [-4.74, -2.717, -10.559], [-6.277, -5.373, -10.48], [-6.274, 0.09, -10.481], [-1.535, 4.584, -9.917], [-1.533, -0.918, -9.913], [-3.119, 1.74, -9.892], [-4.767, 4.483, -9.868], [-4.773, -0.898, -9.815], [-6.288, -3.563, -9.751], [-6.312, 1.884, -9.782], [-1.579, 4.543, -7.928], [-1.57, -0.917, -7.919], [-3.138, 1.806, -7.909], [-4.725, 4.527, -7.899], [-4.722, -0.912, -7.86], [-6.297, -3.611, -7.833], [-6.288, 1.836, -7.844], [-3.148, 5.446, -7.344], [-3.138, -0.008, -7.33], [-6.299, 0.002, -7.322], [-1.59, 2.74, -7.316], [-0.013, 0.002, -7.308], [-4.703, 2.719, -7.31], [-4.708, -2.721, -7.293], [-4.713, -2.726, -5.407], [-6.296, -0.0, -5.424], [-3.143, -0.0, -5.429], [-4.712, 2.723, -5.418], [-0.007, 0.001, -5.416], [-1.579, 2.731, -5.422], [-3.147, 5.448, -5.439], [-6.295, -3.629, -4.761], [-1.577, 4.545, -4.76], [-4.719, -0.904, -4.763], [-6.292, 1.818, -4.764], [-1.576, -0.912, -4.762], [-3.143, 1.813, -4.759], [-4.712, 4.538, -4.758], [-6.291, -3.632, -2.798], [-1.573, 4.54, -2.798], [-4.718, -0.908, -2.798], [-6.291, 1.816, -2.798], [-1.573, -0.908, -2.798], [-3.145, 1.816, -2.798], [-4.718, 4.54, -2.798], [-4.718, -2.724, -2.226], [-6.291, 0.0, -2.226], [-3.145, 0.0, -2.226], [-4.718, 2.724, -2.226], [0.0, 0.0, -2.226], [-1.573, 2.724, -2.226], [-3.145, 5.448, -2.226], [-4.718, -2.724, -0.334], [-6.291, 0.0, -0.334], [-3.145, 0.0, -0.334], [-4.718, 2.724, -0.334], [0.0, 0.0, -0.334], [-1.573, 2.724, -0.334], [-3.145, 5.448, -0.334], [-6.291, -3.632, 0.334], [-1.573, 4.54, 0.334], [-4.718, -0.908, 0.334], [-6.291, 1.816, 0.334], [-1.573, -0.908, 0.334], [-3.145, 1.816, 0.334], [-4.718, 4.54, 0.334], [-6.291, -3.632, 2.3], [-1.573, 4.54, 2.3], [-4.718, -0.908, 2.3], [-6.291, 1.816, 2.3], [-1.573, -0.908, 2.3], [-3.145, 1.816, 2.3], [-4.718, 4.54, 2.3], [-4.718, -2.724, 2.872], [-6.291, 0.0, 2.872], [-3.145, 0.0, 2.872], [-4.718, 2.724, 2.872], [0.0, 0.0, 2.872], [-1.573, 2.724, 2.872], [-3.145, 5.448, 2.872], [-4.728, -2.732, 4.776], [-6.302, -0.007, 4.775], [-3.144, -0.006, 4.763], [-4.721, 2.723, 4.777], [-0.003, 0.002, 4.763], [-1.572, 2.716, 4.772], [-3.147, 5.44, 4.783], [-6.299, -3.644, 5.455], [-1.578, 4.52, 5.445], [-4.717, -0.91, 5.421], [-6.306, 1.816, 5.429], [-1.567, -0.904, 5.435], [-3.144, 1.806, 5.429], [-4.729, 4.54, 5.438], [-3.149, 5.478, 7.94], [-4.771, -2.695, 7.979], [-7.865, 2.708, 8.07], [-4.718, -0.907, 7.375], [-3.151, 1.794, 7.388], [-6.311, 1.812, 7.386], [-4.741, 4.547, 7.434], [-1.584, 4.501, 7.444], [-1.558, -0.904, 7.392], [-6.307, -3.653, 7.433], [-4.727, 2.685, 7.934], [-6.277, 0.003, 7.935], [-3.135, -0.019, 7.992], [-1.594, 2.65, 8.03], [-4.761, 4.526, 10.135], [-4.733, 2.701, 9.815], [-6.3, -0.015, 9.817], [-1.602, -0.893, 10.826], [-3.112, -0.017, 9.846], [-1.574, 4.499, 10.177], [-1.605, 2.644, 9.994], [-6.241, -3.652, 10.844], [-6.27, 1.776, 10.645], [-1.563, 8.139, 9.972], [-3.242, 1.735, 10.692], [-3.154, 5.459, 9.875], [-4.76, -2.663, 9.9], [-4.707, -0.818, 10.63], [-4.844, 0.951, 12.643], [-5.038, 6.411, 13.41], [-1.45, 8.283, 13.392], [-5.643, -2.651, 15.224], [-2.346, 0.087, 15.309], [-5.542, 0.506, 15.58], [-2.336, 6.228, 15.367], [-2.441, 3.191, 15.584], [-5.503, 3.621, 15.298], [-4.804, 5.962, 17.314], [-1.623, 8.661, 17.328], [-3.184, 0.937, 17.504], [-6.348, -1.806, 17.487], [-4.897, 2.92, 17.726], [-1.76, 5.606, 17.769], [-5.472, 0.384, 19.436], [-2.343, 3.113, 19.444], [-2.144, -0.293, 19.452], [-5.305, -3.02, 19.45], [-4.868, 2.903, 21.1], [-1.783, 5.611, 21.098], [-3.185, 0.926, 21.442], [-6.38, -1.773, 21.397], [-1.68, 8.67, 21.53], [-4.818, 5.96, 21.57], [-5.607, 0.527, 23.285], [-2.426, 3.26, 23.411], [-5.621, 3.573, 23.412], [-2.388, 6.319, 23.478], [-5.687, -2.616, 23.641], [-2.472, 0.139, 23.712], [-1.584, 8.65, 25.432], [-5.002, 6.061, 25.415], [-4.403, 3.158, 25.612], [-1.787, 5.39, 25.953]]}}], "notes_on_the_results": {"notes": ["the search could add or remove atoms at the chemical potentials given, as if from a reservoir, and the interface energy includes what that gained; had the two crystals been their only source, with pure elements left over or the alloy's proportions shifted, the same cells would give 1.63 J/m², or less if those elements reacted in turn", "the learned potential has this contact's own cell up to 6% from r²SCAN's, so its choice of cells is less sure"]}, "run_times": ["structure search with the learned potential PET-MAD, 2 runs (160 to 170 atoms): 908 to 921 s each on 16 vCPUs (AMD EPYC).", "r²SCAN relaxation in our DFT code, 2 runs (160 to 170 atoms): 1,948 to 2,020 s each on 16 vCPUs (AMD EPYC).", "r²SCAN single point in our DFT code, 2 runs (160 to 170 atoms): 1,781 to 1,892 s each on 16 vCPUs (AMD EPYC, Intel Xeon).", "r²SCAN relaxation of the bulk contact, strained and unstrained, in our DFT code, 2 runs (8 atoms): 396 to 402 s each on 4 vCPUs (Intel Xeon)."]}